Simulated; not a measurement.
{"material": "amorphous La₀.₉Si₀.₁O₁.₅₅ on Si₃Ge", "family": "amorphous insulators on silicon, germanium and other cubic channels", "design": {"channel": "Si3Ge", "host": "La", "guest": "Si", "share": 0.1, "nitrogen": 0}, "what": "band alignment of amorphous La₀.₉Si₀.₁O₁.₅₅ and Si₃Ge(001), as the mean of 10 stacks", "method": "A stack is periodic, with two abrupt interfaces on Si₃Ge(001), and has no native oxide, interlayer, hydrogen or fixed charge. The insulator has just enough extra anions to take the electrons of the faces' cut bonds. The channel is an unstrained, ordered cell of eight atoms, and not a random alloy. The insulator was melted and quenched between the faces by the learned potential PET-MAD, with every mass set to 25 u, under restraints that keep the channel whole, its back bonds free of anions, the anions apart and the film unpolarised. Then r²SCAN relaxed it for up to about eight steps at one k-point, with the channel's inner planes held, and lined up the two sides by the potentials at their atoms. The insulator's edges are medians over 6 cells of the glass alone, which PET-MAD quenched and r²SCAN relaxed. They are from PBE0 with 1/ε∞ of exact exchange, in one snapshot of PET-MAD's zero-point and 300 K vibrations. The channel's edges are HSE06's at r²SCAN's lattice, with the valence edge raised as spin–orbit coupling raises r²SCAN's. The code is our DFT code, but for the channel's lattice and spin–orbit shift and the glass's ε∞, which are VASP's. The optical permittivity is from r²SCAN in VASP.", "check_against_measurements": {"summary": "This method failed its check, against internal photoemission from one group on 12 channels and photoemission from seven groups on silicon. Between channels, a change in the insulator's conduction edge over the channel's valence edge was 0.68 eV off (root mean square), where 0.5 was allowed and predicting no change gives 0.70. A change of insulator was 0.69 eV off for electrons, against 0.64, and 0.87 for holes, against 0.92. Without silica, both were about twice as far off as predicting no change. Against internal photoemission, the conduction edges of insulators other than silica lay 0.5 eV too low on silicon, on average, and 0.5 eV too high on germanium. Barriers for holes were 0.7 eV too high on average, and Al₂O₃'s and HfO₂'s on silicon 0.9 to 2.3 eV too high. Nine of the alloy channels weren't compared, SiGe among them. The channel's gap, which the barrier for electrons subtracts, is unchecked, as are the density, the permittivity and the bonds.", "properties": {}}, "caveats": ["The potential feels no long-range field, and it sets where the ions near the interface end up, and so the interface's dipole. Melting eight pairs again in r²SCAN moved their mean barriers by up to 0.7 eV, and the standard errors leave that out.", "A stack has a gap if r²SCAN gives it over 0.3 eV at its one k-point. The others are averaged in, and the mean is unsound if they are the majority.", "By our own rule, a cell is partly crystallised if its cations' strongest Bragg peak is over half a perfect crystal's. Glassy ones have 0.15 to 0.4 of it, and some lie between.", "The hybrid's gaps of these glasses can miss those of real films by about 2 eV either way. Silica's is 9.9 eV against a measured 8.9 (Afanas'ev and Stesmans, 2000)."], "against_photoemission": "This very pair wasn't compared. In the check's AlLaO₃ on Si, the insulator's conduction edge over the channel's valence edge is within 0.1 eV of one group's measured value, and the barrier for holes is 0.36 eV above what follows from that group's gap of the insulator. In the check's LaLuO₃ on Si, the insulator's conduction edge over the channel's valence edge is 0.12 eV below one group's measured value, and the barrier for holes is 0.21 eV above what follows from that group's gap of the insulator. In the check's LaScO₃ on Si, the insulator's conduction edge over the channel's valence edge is 0.18 eV below one group's measured value, and the barrier for holes is within 0.1 eV of what follows from that group's gap of the insulator. This design may miss by another amount.", "percent_of_stacks_with_a_gap": 80.0, "channel_gap_ev": 0.915, "values": {"electron_barrier_ev": 2.328, "hole_barrier_ev": 2.198, "insulator_gap_ev": 5.441, "density_g_cm3": 5.859, "optical_permittivity": 4.003}, "standard_errors_of_sampling": {"electron_barrier_ev": 0.119, "hole_barrier_ev": 0.11, "insulator_gap_ev": 0.071, "density_g_cm3": 0.034, "optical_permittivity": 0.032}, "standard_deviation_between_stacks_ev": 0.333, "with_the_glass_edges_from": {"r2scan": {"electron_barrier_ev": 1.647, "hole_barrier_ev": 1.282}, "hse06": {"electron_barrier_ev": 1.987, "hole_barrier_ev": 1.94}, "dielectric_dependent_pbe0_at_rest": {"electron_barrier_ev": 2.339, "hole_barrier_ev": 2.329}}, "partly_crystallised_but_counted_with_the_rest": {"stacks": "1 of 10", "cells_of_the_glass": "0 of 6"}, "definitions": "The barrier for holes is the channel's valence edge less the insulator's, and that for electrons is the insulator's conduction edge less the channel's. By our own rule, the glass's valence edge passes over one filled level for every 20 anions, which in oxides usually puts it 0.2 to 0.7 eV under the highest, and with nitrogen can put it further. Its conduction edge passes over up to as many empty levels that are spread over fewer than ten atoms.", "run_times": ["r²SCAN and HSE06 on the channel's crystal in our DFT code (8 atoms): 120 s on 16 vCPUs (Intel Xeon).", "melt, quench and vibrations of the glass with PET-MAD, 6 runs (97 atoms): 786 to 857 s each on 4 vCPUs (Intel Xeon).", "r²SCAN relaxation of the glass in our DFT code, 6 runs (97 atoms): 129 to 767 s each on 16 vCPUs (AMD EPYC, Intel Xeon).", "levels of the glass in our DFT code, once with HSE06 and twice with dielectric-dependent PBE0, 6 runs (97 atoms): 252 to 488 s each on 16 vCPUs (AMD EPYC, Intel Xeon).", "melt and quench of the insulator on the channel with PET-MAD, 10 runs (206 atoms): 601 to 1,225 s each on 16 vCPUs (AMD EPYC, Intel Xeon).", "r²SCAN relaxation of the stack in our DFT code, 10 runs (206 atoms): 216 to 392 s each on 16 vCPUs (AMD EPYC, Intel Xeon)."]}